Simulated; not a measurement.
{"formula": "C10H18BF3NO3PS", "space_group": "P-1", "property": "electric field gradients and quadrupole couplings", "method": {"name": "r²SCAN+rVV10", "program": "dft", "known_error": "In our tests on 74 crystals, 83 quadrupole couplings of various elements lay typically 10% from the measured ones, and within 25% four times in five, though small ones can be far off."}, "notes": ["The gradients are for atoms at rest. Vzz is the tensor's principal value of largest size. A coupling is the size of eQVzz/h, for the isotope's tabulated quadrupole moment Q (Stone, IAEA, INDC(NDS)-0833, 2021). A site's number counts its element's sites in the structure's order.", "Our tests had no ²H, and no ¹⁴N in a molecule. Where water or a CH₃, NH₃ or NH₄ group turns, a measured coupling is an average, and can be far smaller.", "The remaining notes are on the crystal's structure and ground state.", "In a crystal of molecules, the gap in r²SCAN+rVV10 was typically 35 to 45% narrower than by G₀W₀ in our tests."], "caution": "Some of these results are doubtful; see the notes after them.", "values": {"sites": {"C1": {"Vzz_1e21_V_per_m2": -4.25, "asymmetry": 0.01}, "C2": {"Vzz_1e21_V_per_m2": 2.1, "asymmetry": 0.12}, "C3": {"Vzz_1e21_V_per_m2": -3.16, "asymmetry": 0.74}, "C4": {"Vzz_1e21_V_per_m2": 3.82, "asymmetry": 0.18}, "C5": {"Vzz_1e21_V_per_m2": 3.51, "asymmetry": 0.35}, "C6": {"Vzz_1e21_V_per_m2": 3.37, "asymmetry": 0.54}, "C7": {"Vzz_1e21_V_per_m2": 1.3, "asymmetry": 0.46}, "C8": {"Vzz_1e21_V_per_m2": 0.75, "asymmetry": 0.19}, "C9": {"Vzz_1e21_V_per_m2": 1.14, "asymmetry": 0.08}, "C10": {"Vzz_1e21_V_per_m2": 1.13, "asymmetry": 0.41}, "H1": {"Vzz_1e21_V_per_m2": 2.91, "asymmetry": 0.07, "isotope": "2H", "quadrupole_coupling_size_MHz": 0.201, "highest_NQR_line_MHz": 0.155}, "H2": {"Vzz_1e21_V_per_m2": 2.71, "asymmetry": 0.08, "isotope": "2H", "quadrupole_coupling_size_MHz": 0.187, "highest_NQR_line_MHz": 0.144}, "H3": {"Vzz_1e21_V_per_m2": 2.68, "asymmetry": 0.07, "isotope": "2H", "quadrupole_coupling_size_MHz": 0.185, "highest_NQR_line_MHz": 0.142}, "H4": {"Vzz_1e21_V_per_m2": 2.77, "asymmetry": 0.04, "isotope": "2H", "quadrupole_coupling_size_MHz": 0.192, "highest_NQR_line_MHz": 0.146}, "H5": {"Vzz_1e21_V_per_m2": 2.74, "asymmetry": 0.0, "isotope": "2H", "quadrupole_coupling_size_MHz": 0.189, "highest_NQR_line_MHz": 0.142}, "H6": {"Vzz_1e21_V_per_m2": 2.76, "asymmetry": 0.07, "isotope": "2H", "quadrupole_coupling_size_MHz": 0.19, "highest_NQR_line_MHz": 0.146}, "H7": {"Vzz_1e21_V_per_m2": 2.78, "asymmetry": 0.02, "isotope": "2H", "quadrupole_coupling_size_MHz": 0.192, "highest_NQR_line_MHz": 0.145}, "H8": {"Vzz_1e21_V_per_m2": 2.8, "asymmetry": 0.04, "isotope": "2H", "quadrupole_coupling_size_MHz": 0.193, "highest_NQR_line_MHz": 0.147}, "H9": {"Vzz_1e21_V_per_m2": 2.85, "asymmetry": 0.02, "isotope": "2H", "quadrupole_coupling_size_MHz": 0.197, "highest_NQR_line_MHz": 0.149}, "H10": {"Vzz_1e21_V_per_m2": 2.86, "asymmetry": 0.01, "isotope": "2H", "quadrupole_coupling_size_MHz": 0.197, "highest_NQR_line_MHz": 0.149}, "H11": {"Vzz_1e21_V_per_m2": 2.74, "asymmetry": 0.01, "isotope": "2H", "quadrupole_coupling_size_MHz": 0.189, "highest_NQR_line_MHz": 0.142}, "H12": {"Vzz_1e21_V_per_m2": 2.93, "asymmetry": 0.05, "isotope": "2H", "quadrupole_coupling_size_MHz": 0.203, "highest_NQR_line_MHz": 0.155}, "H13": {"Vzz_1e21_V_per_m2": 2.81, "asymmetry": 0.01, "isotope": "2H", "quadrupole_coupling_size_MHz": 0.194, "highest_NQR_line_MHz": 0.146}, "H14": {"Vzz_1e21_V_per_m2": 2.72, "asymmetry": 0.0, "isotope": "2H", "quadrupole_coupling_size_MHz": 0.188, "highest_NQR_line_MHz": 0.141}, "H15": {"Vzz_1e21_V_per_m2": 2.73, "asymmetry": 0.01, "isotope": "2H", "quadrupole_coupling_size_MHz": 0.189, "highest_NQR_line_MHz": 0.142}, "H16": {"Vzz_1e21_V_per_m2": 2.83, "asymmetry": 0.03, "isotope": "2H", "quadrupole_coupling_size_MHz": 0.195, "highest_NQR_line_MHz": 0.148}, "H17": {"Vzz_1e21_V_per_m2": 2.75, "asymmetry": 0.02, "isotope": "2H", "quadrupole_coupling_size_MHz": 0.19, "highest_NQR_line_MHz": 0.143}, "H18": {"Vzz_1e21_V_per_m2": 2.77, "asymmetry": 0.01, "isotope": "2H", "quadrupole_coupling_size_MHz": 0.191, "highest_NQR_line_MHz": 0.144}, "B": {"Vzz_1e21_V_per_m2": 2.17, "asymmetry": 0.82, "Vzz_axis": "at 89° to its shortest bond (to N)", "isotope": "11B", "quadrupole_coupling_size_MHz": 2.13, "highest_NQR_line_MHz": 1.18}, "P": {"Vzz_1e21_V_per_m2": -3.99, "asymmetry": 0.11}, "O1": {"Vzz_1e21_V_per_m2": 11.4, "asymmetry": 0.33, "isotope": "17O", "quadrupole_coupling_size_MHz": 7.07, "highest_NQR_line_MHz": 2.08}, "O2": {"Vzz_1e21_V_per_m2": 11.7, "asymmetry": 0.32, "isotope": "17O", "quadrupole_coupling_size_MHz": 7.21, "highest_NQR_line_MHz": 2.12}, "O3": {"Vzz_1e21_V_per_m2": 11.8, "asymmetry": 0.34, "isotope": "17O", "quadrupole_coupling_size_MHz": 7.28, "highest_NQR_line_MHz": 2.14}, "N": {"Vzz_1e21_V_per_m2": 2.88, "asymmetry": 0.11, "isotope": "14N", "quadrupole_coupling_size_MHz": 1.42, "highest_NQR_line_MHz": 1.11}, "S": {"Vzz_1e21_V_per_m2": 3.25, "asymmetry": 0.29, "isotope": "33S", "quadrupole_coupling_size_MHz": 5.46, "highest_NQR_line_MHz": 2.77}, "F1": {"Vzz_1e21_V_per_m2": 27.2, "asymmetry": 0.01}, "F2": {"Vzz_1e21_V_per_m2": 27.1, "asymmetry": 0.01}, "F3": {"Vzz_1e21_V_per_m2": 27.2, "asymmetry": 0.01}}}, "structure": {"cell": {"a": 8.01, "b": 8.661, "c": 11.388, "alpha": 107.71, "beta": 105.78, "gamma": 90.49}, "sites": [["C", "2i", 0.016, 0.3346, 0.1163], ["C", "2i", 0.1334, 0.8806, 0.3678], ["C", "2i", 0.1384, 0.047, 0.4152], ["C", "2i", 0.2217, 0.7917, 0.4463], ["C", "2i", 0.2155, 0.3096, 0.5756], ["C", "2i", 0.3186, 0.8697, 0.572], ["C", "2i", 0.3098, 0.2399, 0.9047], ["C", "2i", 0.3415, 0.3963, 0.5329], ["C", "2i", 0.4086, 0.6591, 0.1718], ["C", "2i", 0.4235, 0.9781, 0.1384], ["H", "2i", 0.0565, 0.8194, 0.2694], ["H", "2i", 0.0668, 0.1165, 0.3568], ["H", "2i", 0.0827, 0.3307, 0.5323], ["H", "2i", 0.2088, 0.6594, 0.4062], ["H", "2i", 0.2189, 0.141, 0.8971], ["H", "2i", 0.2396, 0.3566, 0.6796], ["H", "2i", 0.2403, 0.3378, 0.8783], ["H", "2i", 0.3113, 0.3542, 0.4281], ["H", "2i", 0.328, 0.5265, 0.5643], ["H", "2i", 0.3182, 0.6914, 0.2294], ["H", "2i", 0.3365, 0.6162, 0.0698], ["H", "2i", 0.3835, 0.7955, 0.6287], ["H", "2i", 0.332, 0.0189, 0.1944], ["H", "2i", 0.3511, 0.9211, 0.0375], ["H", "2i", 0.3954, 0.2886, 1.0031], ["H", "2i", 0.4762, 0.3764, 0.5735], ["H", "2i", 0.4844, 0.5634, 0.1962], ["H", "2i", 0.4903, 0.9177, 0.8519], ["B", "2i", 0.3224, 0.0507, 0.6234], ["P", "2i", 0.4469, 0.1653, 0.8019], ["O", "2i", 0.0445, 0.6132, 0.6641], ["O", "2i", 0.1548, 0.8772, 0.8297], ["O", "2i", 0.2925, 0.6331, 0.8526], ["N", "2i", 0.2273, 0.1324, 0.5383], ["S", "2i", 0.1363, 0.701, 0.7968], ["F", "2i", 0.0427, 0.7481, 0.0099], ["F", "2i", 0.037, 0.4937, 0.1293], ["F", "2i", 0.1735, 0.2888, 0.1622]], "relaxed_in": "r²SCAN+rVV10", "starting_structure": "a measured one from the Crystallography Open Database"}, "ground_state": {"method": "r²SCAN+rVV10", "program": "dft", "energy_above_hull_meV_per_atom": 293, "magnetic_order": "none"}, "notes_on_the_results": {"notes": ["By Löwdin's projections, B's p orbital along the axis of Vzz holds 0.64 electrons, and the two across it 0.80 each on average. These counts move charge from anions to cations, so they compare only between sites with like neighbours, and to about 0.03 electron. In our tests an imbalance of under 0.2 electron followed the gradient poorly.", "Where the asymmetry is near 1, Vzz's sign and axis say little.", "The remaining notes are on the crystal's structure and ground state.", "Its volume ends 6% smaller than in the measured structure from which it began. The calculation leaves out thermal and zero-point expansion."]}, "run_times": {"this_property": ["r²SCAN+rVV10 single point with electric field gradients (76 atoms, 72 k-points): 37 s on 16 vCPUs (AMD EPYC).", "r²SCAN+rVV10 single point (76 atoms, 72 k-points): 51 s on 16 vCPUs (AMD EPYC).", "Together these used 23 vCPU-minutes."]}}